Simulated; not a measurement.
{"formula": "Ba2LuSbO6", "space_group": "Fm-3m", "property": "Seebeck coefficient against doping and temperature", "of": {"carriers": "electrons"}, "method": {"name": "Boltzmann equation at a constant relaxation time, on r²SCAN's bands with spin–orbit coupling", "program": "The DFT code and BoltzTraP2 26.3.1", "known_error": "In our only tests with gaps over 1 eV in r²SCAN, on three oxides and TiCoSb, whose gaps reach 2.2 eV, it fell short of all 14 measured coefficients, typically by a third."}, "notes": ["BoltzTraP2 interpolated the bands from 72 k-points that symmetry leaves distinct, and misses further points near the edges by about 2 meV.", "Each mass is that of one parabolic band with as many electrons and the same conductivity or Seebeck coefficient.", "While one sign of carrier conducts, the coefficient depends on how the relaxation time changes with energy, and not on its length. The second set of values has scattering in proportion to the density of states, which in doped crystals missed measurements by more, nearly always falling short, and sometimes had the wrong sign.", "Doping only moves the Fermi level in the static crystal's bands, which is crude at 10²¹ per cm³. Phonon drag and polarons are left out, and whether the crystal can be so doped or so heated isn't calculated.", "The remaining notes are on the crystal's structure and ground state.", "The gap in r²SCAN is typically 20 to 30% too narrow, by our tests."], "caution": "Some of these results are doubtful; see the notes after them.", "values": {"net_doping_per_cm3": [1e+18, 1e+19, 1e+20, 1e+21], "seebeck_coefficient_microvolt_per_K": {"300 K": [-366, -180, -53, null], "600 K": [-457, -263, -101, null], "900 K": [-514, -319, -145, null]}, "seebeck_coefficient_with_scattering_by_density_of_states_microvolt_per_K": {"300 K": [-316, -138, -30, null], "600 K": [-406, -214, -61, null], "900 K": [-456, -261, -88, null]}, "conductivity_over_relaxation_time_1e18_per_ohm_m_s": {"300 K": [0.074, 0.73, 6.7, null], "600 K": [0.07, 0.7, 6.5, null], "900 K": [0.067, 0.66, 6.2, null]}, "fermi_level_above_the_conduction_band_bottom_eV": {"300 K": [-0.04, 0.03, 0.2, null], "600 K": [-0.15, -0.02, 0.18, null], "900 K": [-0.27, -0.08, 0.16, null]}, "conductivity_mass_in_electron_masses": {"300 K": [0.38, 0.39, 0.42, null], "600 K": [0.4, 0.4, 0.43, null], "900 K": [0.42, 0.42, 0.46, null]}, "seebeck_mass_in_electron_masses": {"300 K": [0.37, 0.37, 0.38, null], "600 K": [0.38, 0.38, 0.39, null], "900 K": [0.39, 0.39, 0.42, null]}, "highest_power_factor_over_relaxation_time_1e10_W_per_m_K2_s": {"300 K": 2.5, "600 K": 9.7, "900 K": 23}, "doping_at_that_power_factor_per_cm3": {"300 K": 2e+19, "600 K": 5e+20, "900 K": 6e+20}, "seebeck_coefficient_at_that_power_factor_microvolt_per_K": {"300 K": -129, "600 K": -60, "900 K": -88}, "with_a_coefficient_of_at_least_100_microvolt_per_K": {"highest_power_factor_over_relaxation_time_1e10_W_per_m_K2_s": {"600 K": 6.8, "900 K": 15}, "doping_at_that_power_factor_per_cm3": {"600 K": 6e+19, "900 K": 3e+20}, "seebeck_coefficient_at_that_power_factor_microvolt_per_K": {"600 K": -134, "900 K": -101}}, "gap_of_these_bands_eV": 4.34}, "structure": {"cell": {"a": 8.365}, "sites": [["Ba", "8c", 0.25, 0.25, 0.25], ["Lu", "4a", 0, 0, 0], ["Sb", "4b", 0.5, 0.5, 0.5], ["O", "24e", 0.2617, 0, 0]], "relaxed_in": "r²SCAN", "starting_structure": "a calculated one from the Materials Project"}, "ground_state": {"method": "r²SCAN", "program": "dft", "energy_above_hull_meV_per_atom": 0, "magnetic_order": "none"}, "notes_on_the_results": {"notes": ["The bands have a gap of 4.34 eV, against a gap of 4.40 eV without spin–orbit coupling.", "Within 0.3 eV of their bottom, the conduction bands have minima at Γ (one valley).", "A null Seebeck coefficient at one doping is where the Fermi level would lie over 0.5 eV beyond the gap, which wasn't calculated.", "The highest power factor is sought among the dopings of 10¹⁷ to 10²¹ per cm³ that give the coefficient the carriers' own sign, and leave the Fermi level within 0.5 eV of the gap. At 600 and 900 K it is still rising at one of those limits. At 600 and 900 K its coefficient is under 100 μV/K in size, so the carriers' own conduction of heat would leave a poor thermoelectric.", "The remaining notes are on the crystal's structure and ground state.", "Learned potentials relaxed some other structures of this formula and put them higher, and DFT didn't calculate them, so one may still be lower."]}, "run_times": {"this_property": ["r²SCAN+SOC single point with band energies, 2 runs (10 atoms, 4×4×4 k-mesh): 6 s (bands at 20 k-points) and 16 s (bands at 78 k-points) on 16 vCPUs (AMD EPYC).", "r²SCAN+SOC single point with band energies (10 atoms, 4×4×4 k-mesh, bands at 10 k-points): 13 s on 4 vCPUs (AMD EPYC).", "BoltzTraP2, band interpolation and Boltzmann transport (10 atoms, 14 bands, 72 irreducible k-points): 8 s on 4 vCPUs (Intel Xeon).", "BoltzTraP2, band interpolation and search for valleys (10 atoms, 14 bands, 72 irreducible k-points): 3 s on 4 vCPUs (Intel Xeon).", "Together these used 7.5 vCPU-minutes."]}}